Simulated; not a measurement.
{"defect": "a dangling bond on Si, backed by two Si and one O", "passivant": "H", "place": "0.4 Å into the Si from interface 4, the lower (001) face of Si under SiO₂", "stack": "HfO₂/nitrided SiO₂ on Si(001)", "series": ["one dangling bond's passivants (at H116, a dangling bond on Si, backed by two Si and one O) in a stack of HfO₂/nitrided SiO₂ on Si(001), by the passivant", "H on the dangling bonds in a stack of HfO₂/nitrided SiO₂ on Si(001)"], "model": "The clean cell has 291 atoms and is 10.9 × 10.9 Å in the plane. It repeats 16 Å of Si, 6 Å of amorphous SiO₂, 11 Å of amorphous HfO₂ and 6 Å of amorphous SiO₂, with no vacuum. The cell is a periodic stack of 16 Å of Si(001), at its own r²SCAN lattice in the plane, and 11 Å of amorphous HfO₂, of about 9.5 g/cm³, with 6 Å of amorphous SiO₂ between them on each side. Each SiO₂ layer was melted with four N atoms (3.4×10¹⁴ cm⁻²) among its 14 Si, and all ended within about 2 Å of the HfO₂, bonded to both Si and Hf. The band edges are taken as the pure oxides'. The channel's two faces have 24 Si–O and 4 Si–H bonds, and 2 Si–Si between their own atoms. The film has just enough oxygen to close every shell. The learned potentials NEP89 and PET-MAD melted the film and cooled it over about 160 ps, with restraints that kept the faces' chosen bonds, the layers and a small dipole, and kept it from crystallising. It was chosen from several such quenches for a clean gap and a weak field in the channel, in r²SCAN. r²SCAN made and undid 72 defects in it, to let it settle, and relaxed its atoms and its period. A real interface has many local structures, and this is only one model.", "method": "Plane-wave PAW DFT in our DFT code, with waves that fade out about a cutoff of 510 eV and end at 561, the one k-point (¼, ¼, ¼) and 0.01 eV of Gaussian smearing. The meta-GGA r²SCAN and the screened hybrid HSE06 each relaxed all the atoms, at a fixed lattice. The learned potential PET-MAD, which knows no charge, relaxed 10 starts of the bare defect and 12 with the passivant, and proposed their forms. Rough neutral single points, and then the relaxed states' orbitals, suggested which charges could be stable with the Fermi level between about -1.6 and 2.7 eV on HSE06's scale below. No charge past ±4 was tried, nor past ±2 in a cell that differs from the clean one only by an O atom or an added H. r²SCAN relaxed the likeliest forms, and any that were built by rule, with the charge +1, 0 or −1 when bare and 0 with the passivant. In each charge that the passivated one held, it also relaxed any new form among the lowest two that another learned potential found from those forms and 32 or more distortions. HSE06 relaxed the lowest of them, and further starts. Each charge's lowest state was then solved again with a free spin and a search for lower electronic states. A charge counts only if it stays at the defect, and its periodic images are removed by this study's own solution of Komsa and Pasquarello's model for layered dielectrics. The single points are only of the charges that HSE06 holds. So small a cell can't show a shallow level. A layer's band edges are calculated apart, in the same functional on a k-mesh, and lined up by the potential at its inner atoms. They are the bulk material's, and lack a thin layer's confinement, though a monolayer's are those of the lone sheet. A crystal's have r²SCAN's shift from spin–orbit coupling, which nothing else has, and a glass's lie in the tails of its bands. No energy has vibrations or temperature.", "known_errors": "Against 10 measured activation energies of H₂'s reaction with dangling bonds and of the H's loss, with zero-point terms, HSE06 was 0.35 eV off on average (16% of their size). That missed our marks, but beat predicting no change between like cases. The others' mean misses were: HISS 0.36 eV (17%), r²SCAN 0.39 eV (18%). At the Si and Ge of a channel, its barriers counted from H₂ in the gas were on average 0.33 eV too low (21%), and its energies to free an H atom 0.48 eV too high (18%). Some of the measured barriers count from H₂ dissolved in the oxide, which could move that first error by 0.1 eV (6%) either way. Those are all in Si, SiGe, SiC or SiO₂, and no other material's, passivant's or step's energy was checked. r²SCAN's anharmonic X–H stretches were on average 2.6% from 12 measured ones, some of them on free surfaces. That failed our check, as it did no better between like cases than predicting no change. Against 10 measured levels of dangling bonds at Si and SiC under SiO₂, HSE06 was 0.58 eV off on average (28% of the gap). That failed our check, as it did no better between like cases than predicting no change. On Si its +1/0 levels were on average 0.31 eV too low (28%), and its 0/−1 levels 0.13 eV too high (12%). On SiC those of a C adatom over a second-layer C, which may not be the measured centre, were 2.01 eV too high (62%). Against 46 measured levels of main-group defects in bulk crystals, placed in the middle of such stacks' channels, HSE06 gave a value for 43, and was 0.13 eV off on average (7% of the gap). That missed our marks, but beat predicting no change between like cases. Against 24 measured levels of transition metals placed likewise, HSE06 was 0.18 eV off on average (13% of the gap). That passed our check. Against 9 measured levels in insulators, which are less surely assigned, HSE06 gave a value for 7, and was 0.54 eV off on average (8% of the insulator's calculated gap), mostly too low. That missed our marks, but beat predicting no change between like cases. Against 36 measured valence offsets at insulators, HSE06 was 0.73 eV off on average (36% of their size), mostly too low. That missed our marks, but beat predicting no change between like cases. HSE06's isotropic hyperfine couplings were a median of 22% from 9 measured ones. That missed our marks, but beat predicting no change between like cases. A 4×4 k-mesh moved r²SCAN's formation energies of seven defects by up to 0.03 eV (about 1%) in a stack on Si that is 12 Å wide, and a Si vacancy's by 0.18 eV (about 5%) in one of 11 Å. The search for forms had one round unless the method says two, and it can miss a lower one, above all in a glass. After one round, a harder search put some charge over 0.1 eV lower in r²SCAN in 18 of 70 random defects, by 0.55 eV on average (19% of those formation energies) and up to 1.3. After two, a third round did so in 8 of 50 others, by 0.47 eV on average (23% of those formation energies) and up to 1.0. A state with fewer than two unpaired electrons had our DFT code's light search for lower electronic states, and its standard one lowered none of 180 such states. In 139 defects, VASP's r²SCAN levels on the same structures differed by 0.02 eV on average (0.8% of the first layer's HSE06 gap). In 73 cases drawn at random, a wider search from another seed found a passivated form over 0.1 eV lower in r²SCAN for 21, by up to 3.44 eV (74% of its binding energy). In 69 cases, VASP's r²SCAN binding energy on the same structures differed by 0.03 eV on average (0.5%).", "notes": ["The passivated site is the clean stack's own, which was built round this H.", "In each charge the search preferred forms in which the passivant stays as a cap on that atom. One with other bonds can be lower.", "The lone interstitial: In HSE06's charge +1 it brings the new bonds Si52–H292 and Si63–H292. In HSE06's charge −1 it brings the new bond Si39–H292.", "With the passivant: No other charge was run, as no form had an orbital at the defect that could take one in that range. This cell can't show a shallow level.", "With the passivant: The defect may have further levels in its own layer's wider gap, since a charge whose orbital lies in the bands of Si can't be kept on it here."], "conventions": "Edges, levels and orbitals count from each functional's own valence edge of Si, where that layer comes nearest to the bare defect, though a lone interstitial inside that layer counts from the edge at its own place. A built-in field makes that edge vary with depth, which moves any energy that changes the charge. A binding energy is what it takes to remove the passivant, and a reaction energy is negative where passivation gives energy off. An energy at an edge or at mid-gap has the Fermi level there in Si, and each defect in its lowest held charge. Atoms keep their numbers in the clean stack, added ones follow those, and z runs across the layers. Each near atom is at its periodic image nearest the defect, so a bond may cross the cell's edge. An IAO charge is an atom's charge in our DFT code's intrinsic atomic orbitals.", "band_edges_eV": {"HSE06": {"Si": {"valence": 0.0, "conduction": 1.13}, "amorphous HfO₂": {"valence": -3.14, "conduction": 2.42}, "amorphous SiO₂": {"valence": -3.95, "conduction": 3.52}}, "HISS": {"Si": {"valence": 0.0, "conduction": 1.41}, "amorphous HfO₂": {"valence": -3.52, "conduction": 2.83}, "amorphous SiO₂": {"valence": -4.47, "conduction": 4.08}}, "TASK": {"Si": {"valence": 0.0, "conduction": 1.0}, "amorphous HfO₂": {"valence": -2.89, "conduction": 2.43}, "amorphous SiO₂": {"valence": -3.73, "conduction": 4.77}}, "r²SCAN": {"Si": {"valence": 0.0, "conduction": 0.76}, "amorphous HfO₂": {"valence": -2.6, "conduction": 1.84}, "amorphous SiO₂": {"valence": -3.35, "conduction": 3.01}}, "G₀W₀ from HSE06, in the bulk crystal, on HSE06's scale, with no like correction to the defect's levels": {"known_error": "G₀W₀'s edges aren't shown to be better than the hybrids'. It has no vertex terms or vibrations, its gap of Si is 1.41 eV, or 26% over the 1.12 measured at room temperature, and a start from r²SCAN made seven crystals' gaps 6 to 15% narrower.", "Si": {"valence": -0.55, "conduction": 0.86}}}, "binding_energy_eV": {"against a free H atom": {"with both in charge 0": {"HSE06": 3.65, "HISS": 3.72, "r²SCAN": 3.66}, "at the valence edge": {"HSE06": 3.41, "HISS": 3.38, "r²SCAN": 3.66}, "at mid-gap": {"HSE06": 3.65, "HISS": 3.72, "r²SCAN": 3.66}, "at the conduction edge": {"HSE06": 3.61, "HISS": 3.72, "r²SCAN": 3.66}}, "against interstitial H, as found at one place 6.5 Å into the Si": {"at the valence edge, where HSE06 gives that the charge +1": {"HSE06": 1.97, "r²SCAN": 2.34}, "at mid-gap, where HSE06 gives that the charge +1": {"HSE06": 2.77, "r²SCAN": 2.72}, "at the conduction edge, where HSE06 gives that the charge −1": {"HSE06": 2.56, "r²SCAN": 2.67}}}, "reaction_energy_at_mid-gap_eV": {"exchanging atoms with H₂ molecules": {"HSE06": -1.38, "HISS": -1.45, "r²SCAN": -1.33}}, "effect on the gap of Si": {"bare, it has a deep level in the gap; with the passivant, it is neutral across the gap": ["HSE06", "HISS"], "bare, it is neutral across the gap; with the passivant, it is neutral across the gap": ["r²SCAN"]}, "lowest_held_charges_as_the_Fermi_level_rises_through_that_gap": {"bare": {"HSE06": ["+1", "0", "−1"], "HISS": ["+1", "0"], "TASK": ["0", "−1"], "r²SCAN": ["0"]}, "passivated": {"HSE06": ["0"], "HISS": ["0"], "r²SCAN": ["0"]}}, "charge_transition_levels_eV": {"bare": {"+1/0": {"HSE06": 0.24, "HISS": 0.34, "TASK": -0.15, "r²SCAN": -0.03}, "0/−1": {"HSE06": 1.09, "HISS": 1.45, "TASK": 0.84, "r²SCAN": 0.84}}, "passivated": "No deep level was found."}, "agreement_of_the_functionals": {"spread_of_the_binding_energy_at_mid-gap": "0.07 eV, or 2% of HSE06's binding energy", "all_give_the_reaction_with_the_elements_one_sign": true, "all_give_one_effect_on_the_gap": false}, "bare_at_mid-gap_in_HSE06": [{"charge": "0", "net_spin_moment_mu_B": 1, "atoms": [{"atom": "Si6", "bonds_angstrom": {"O109": 1.657, "Si16": 2.355, "Si9": 2.355}, "bond_angles_degrees": [108.6, 109.2, 110.5], "iao_charge": 0.53, "iao_charge_in_the_clean_stack": 0.69}], "largest_move_of_a_host_atom_angstrom": {"within 5 Å": 0.03, "beyond": 0.01}, "hirshfeld_spins": {"Si6": 0.59}, "hyperfine_couplings_MHz": [{"atom": "Si6", "isotope": "Si-29", "isotropic": -480.9, "principal_values": [-609.5, -418.4, -414.8]}, {"atom": "O109", "isotope": "O-17", "isotropic": -40.1, "principal_values": [-56.5, -32.3, -31.4]}, {"atom": "Si9", "isotope": "Si-29", "isotropic": -37.1, "principal_values": [-50.5, -31.2, -29.6]}, {"atom": "Si16", "isotope": "Si-29", "isotropic": -34.4, "principal_values": [-47.0, -28.8, -27.3]}], "localised_orbitals": [{"eV": -0.18, "spin": "up", "filling": 1.0, "share_on_the_near_atoms": 0.73, "largest_shares": {"Si6": 0.39, "Si9": 0.07, "Si16": 0.07}}], "included_correction_for_periodic_images_eV": 0.0}], "passivated_in_HSE06": [{"charge": "0", "net_spin_moment_mu_B": 0, "atoms": [{"atom": "Si6", "bonds_angstrom": {"H116": 1.485, "O109": 1.654, "Si16": 2.358, "Si9": 2.36}, "bond_angles_degrees": [107.0, 108.1, 108.4, 110.3, 111.4, 111.6], "iao_charge": 0.69, "iao_charge_in_the_clean_stack": 0.69}, {"atom": "H116", "bonds_angstrom": {"Si6": 1.485}, "iao_charge": -0.1, "iao_charge_in_the_clean_stack": -0.1}], "distances_across_the_defect_angstrom": {"Si6–H116": 1.49}, "largest_move_of_a_host_atom_angstrom": {"within 5 Å": 0.0, "beyond": 0.0}, "included_correction_for_periodic_images_eV": 0.0, "near_atoms_angstrom": {"H116": [-0.25, -0.26, -0.65], "Si6": [0.25, 0.26, 0.65], "O109": [1.42, 1.38, 0.3], "Si9": [1.25, -1.46, 1.93], "Si16": [-1.47, 1.23, 1.93], "Si3": [2.4, 2.44, 1.1], "O257": [-0.1, -2.93, -2.11], "O111": [2.26, -2.9, -0.93], "Si1": [2.86, -2.5, 0.55], "Si7": [-2.68, 2.74, 0.62], "O117": [-3.26, 2.11, -0.79], "Si234": [1.48, -2.85, -2.33], "O241": [1.76, -1.58, -3.3], "O110": [-1.59, 3.85, 0.17], "Si21": [-2.84, -0.19, 3.22], "Si24": [-0.24, 2.6, 3.41], "Si17": [2.51, -0.22, 3.5], "O115": [-2.45, -3.53, -0.95], "O119": [-0.55, -1.05, -4.42]}}], "hydrogen's_vibrations_in_r²SCAN": {"charge": "0", "stretches_with_only_that_bond's_atoms_moving_per_cm": [{"bond": "Si6–H116", "length_angstrom": 1.486, "with_H": {"harmonic": 2189, "anharmonic_fundamental": 2120}, "with_D": {"harmonic": 1575, "anharmonic_fundamental": 1539}}], "harmonic_modes_of_its_H_with_all_other_atoms_held_per_cm": [642, 758, 2153], "their_zero_point_energy_eV": {"H": 0.22, "D": 0.156}}, "run_times": ["r²SCAN relaxation in our DFT code, 39 runs (290 to 292 atoms): 158 to 1,496 s each on 16 vCPUs (AMD EPYC, AMD EPYC 9755, AMD EPYC 9R45, Intel Xeon, Intel Xeon 6975P-C).", "search of the defect's forms with the learned potential PET-MAD, 4 runs (290 to 292 atoms): 162 to 530 s each on 16 vCPUs (AMD EPYC, Intel Xeon).", "r²SCAN single point with a search for lower states in our DFT code, 8 runs (290 to 292 atoms): 288 to 1,075 s each on 32 vCPUs (AMD EPYC, AMD EPYC 9755, Intel Xeon).", "r²SCAN rough single points on the proposed forms in our DFT code, 6 runs (290 to 292 atoms): 105 to 689 s each on 16 vCPUs (AMD EPYC, Intel Xeon).", "HSE06 relaxation in our DFT code, 6 runs (291 to 292 atoms): 523 to 2,504 s each on 32 vCPUs (AMD EPYC, Intel Xeon).", "HSE06 single point with a search for lower states in our DFT code, 4 runs (290 to 291 atoms): 71 to 77 s each on one H200.", "HSE06 relaxation in our DFT code, 3 runs (290 atoms): 22 to 47 s each on one H200.", "HISS single point with a search for lower states in our DFT code, 4 runs (290 to 291 atoms): 83 to 112 s each on one H200.", "TASK single point with a search for lower states in our DFT code, 4 runs (290 to 291 atoms): 261 to 622 s each on 32 vCPUs (AMD EPYC).", "relaxations with a learned potential, and not DFT, 7 runs (291 to 292 atoms): 5 to 10 s each on one shared H100.", "HSE06 single point with a search for lower states in our DFT code, 4 runs (291 to 292 atoms): 72 to 91 s each on one H100.", "HISS single point with a search for lower states in our DFT code (291 atoms): 111 s on one H100.", "r²SCAN displacements of hydrogen in our DFT code (291 atoms): 1,569 s on 16 vCPUs (Intel Xeon)."]}